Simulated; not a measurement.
{"formula": "Sn2O(SO4)", "space_group": "P-42_1c", "property": "point defect", "of": {"defect": "interstitial H"}, "method": {"name": "HSE06 supercell at one k-point, with the atoms held where r²SCAN left them after a search in PBEsol, and corrected for its size", "program": "VASP 6.6.1, with our DFT code for the band gap and the permittivities, and pydefect 0.10.1 for the correction", "known_error": "Hydrogen's levels were 0.09 eV from measured ones on average in eight semiconductors, though in wide gaps it came out deep where a shallow state is also seen."}, "notes": ["Charges from +1 to −1 were calculated, in a supercell of 128 atoms whose images lie 14.2 Å apart. There, at one mean-value k-point, away from Γ, VASP relaxed twelve defect structures with PBEsol, and then, with r²SCAN, the best at each charge that the defect held. A relaxation stops, often at its first step in the second functional, once it is predicted to gain under 4 meV more in the first or 8 meV in the second, and that gain is counted. One that runs out of steps may have up to 50 meV left. The size correction (after Kumagai and Oba) uses a static permittivity of 15.7 to 17.3 by axis.", "Only its likeliest places were calculated, so a lower one may have been missed. Only the nearest neighbours are listed, so longer bonds may be left out.", "The remaining notes are on the crystal's structure and ground state.", "The gap in r²SCAN is typically 20 to 30% too narrow, by our tests."], "caution": "Some of these results are doubtful; see the notes after them.", "structure": {"cell": {"a": 10.979, "c": 8.974}, "sites": [["Sn", "8e", 0.005, 0.1618, 0.1337], ["Sn", "8e", 0.0154, 0.2896, 0.757], ["S", "8e", 0.2072, 0.7925, 0.5078], ["O", "8e", 0.0169, 0.1266, 0.8881], ["O", "8e", 0.102, 0.8322, 0.5989], ["O", "8e", 0.1521, 0.321, 0.438], ["O", "8e", 0.1583, 0.7151, 0.0055], ["O", "8e", 0.1653, 0.1871, 0.65]], "relaxed_in": "r²SCAN", "starting_structure": "a calculated one from the Materials Project"}, "values": {"host_band_gap_eV": 4.59, "stable_charges": [1, -1], "transition_levels": [{"charges": "+1/-1", "above_valence_band_eV": 2.78, "below_conduction_band_eV": 1.81}]}, "ground_state": {"method": "r²SCAN", "program": "our DFT code", "energy_above_hull_meV_per_atom": 164, "magnetic_order": "none"}, "notes_on_the_results": {"notes": ["VASP then ran HSE06 on three of the defect's structures and on the perfect cell, with the atoms held. Those are the states that were stable in r²SCAN or might become so, and the hybrid hasn't tested any other charge. The valence-band top is the perfect cell's highest level, moved by r²SCAN's step from its k-point to the true top, and the gap of 4.6 eV is HSE06's by our DFT code. These values leave out spin–orbit coupling, which narrows the ground state's gap by 0.02 eV.", "As the Fermi level rises through the gap, the defect's charge goes from +1 to −1. (+1/−1) lies 2.78 eV above the valence-band top and 1.81 eV below the conduction-band bottom. It takes more than one electron at once (negative U), and there the charge 0 lies 0.67 eV higher.", "Counting from the valence-band top, the study from r²SCAN's energies, in the same gap, has (+1/−1) at 2.68 eV.", "At a charge of +1, it has 1 O at 1.08 Å, and 2 O atoms have moved 1.4 to 1.5 Å towards it. At a charge of −1, it has 1 Sn at 1.88 Å.", "HSE06 often makes so wide a gap too narrow, by a few tenths of an eV or, in the widest, by over 2 eV, so levels may lie further from one edge or both than is given, and one just inside the true gap may be missed.", "The remaining notes are on the crystal's structure and ground state.", "Learned potentials relaxed some other structures of this formula and put them higher, and DFT didn't calculate them, so one may still be lower."]}, "run_times": {"this_property": ["Our DFT code, r²SCAN single point, 2 runs (64 atoms): 30 s (3×3×3 k-mesh) and 2.2 min (54 k-points) on 4 vCPUs (Intel Xeon).", "Our DFT code, HSE06 single point (64 atoms, 4 k-points): 5.3 min on 32 vCPUs (Intel Xeon).", "Our DFT code, r²SCAN single point with band energies (64 atoms, 16 k-points, bands at 4 k-points): 25 s on 16 vCPUs (Intel Xeon).", "Our DFT code, r²SCAN DFPT Γ-point phonons, permittivity and Born charges with their ground state (64 atoms, 3×3×3 k-mesh, further k-points of its own for the field's response): 9.2 min on 16 vCPUs (AMD EPYC).", "pydefect, finite-size charge corrections, 14 runs: 2 s each on 4 vCPUs, summing to 28 s.", "Its runs, timed or not, include those on the perfect crystal, and the semilocal search for the defect's structures."]}}